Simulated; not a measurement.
{"formula": "KNa2GaO3", "space_group": "Pnma", "property": "Raman spectrum", "method": {"name": "harmonic modes at Γ, from force constants, Born charges and Raman tensors by perturbation theory in r²SCAN, with Placzek's formula for a powder's areas at 532 nm and 300 K, off resonance", "program": "The DFT code, with our own scripts for the modes, their symmetries and their areas", "known_error": "In our tests on 40 insulators, half of 110 measured Raman lines were met within 1.4%, and nine in ten within 7%; the line of largest area was the one that is measured strongest in 8 of 10 crystals (whose spectra we took from memory), and no efficiency was set against a measured one."}, "notes": ["Strongest means of largest area. Widths aren't calculated, and a narrow line may stand taller.", "Only a few kinds of bond are examined in naming a mode's motion, so it may also stretch others.", "The remaining notes are on the crystal's structure and ground state.", "The gap in r²SCAN is typically 20 to 30% too narrow, by our tests."], "structure": {"cell": {"a": 6.486, "b": 6.131, "c": 10.15}, "sites": [["K", "4c", 0.1592, 0.25, 0.4653], ["Na", "8d", 0.0108, 0.0095, 0.769], ["Ga", "4c", 0.169, 0.25, 0.0103], ["O", "4a", 0, 0, 0], ["O", "4c", 0.2799, 0.25, 0.1753], ["O", "4c", 0.3289, 0.25, 0.8623]], "relaxed_in": "r²SCAN", "starting_structure": "a calculated one from the Materials Project"}, "values": {"lines_allowed_by_symmetry": 36, "strongest_line_cm-1": 654, "strongest_line_percent_of_area": 52, "strongest_line_efficiency_1e-9_per_cm_per_sr": 53, "total_efficiency_1e-9_per_cm_per_sr": 100, "lines": [{"frequency_cm-1": 60, "symmetry": "Ag", "area_percent_of_strongest": 2, "kinetic_energy_and_motion": "K 59%, O 20%"}, {"frequency_cm-1": 76, "symmetry": "B2g", "area_percent_of_strongest": "<1", "kinetic_energy_and_motion": "K 76%, Na 19%"}, {"frequency_cm-1": 78, "symmetry": "B1g", "area_percent_of_strongest": "<1", "kinetic_energy_and_motion": "Na 87%"}, {"frequency_cm-1": 112, "symmetry": "B3g", "area_percent_of_strongest": "<1", "kinetic_energy_and_motion": "K 74%, Na 23%"}, {"frequency_cm-1": 115, "symmetry": "B1g", "area_percent_of_strongest": 4, "kinetic_energy_and_motion": "K 62%, Na 27%"}, {"frequency_cm-1": 121, "symmetry": "B1g", "area_percent_of_strongest": 3, "kinetic_energy_and_motion": "Na 52%, K 27%, O 20%"}, {"frequency_cm-1": 121, "symmetry": "B3g", "area_percent_of_strongest": "<1", "kinetic_energy_and_motion": "Na 73%, K 16%"}, {"frequency_cm-1": 122, "symmetry": "Ag", "area_percent_of_strongest": 2, "kinetic_energy_and_motion": "Na 83%"}, {"frequency_cm-1": 137, "symmetry": "Ag", "area_percent_of_strongest": 4, "kinetic_energy_and_motion": "O 50%, K 30%"}, {"frequency_cm-1": 143, "symmetry": "B2g", "area_percent_of_strongest": 3, "kinetic_energy_and_motion": "O 56%, Ga 38%"}, {"frequency_cm-1": 165, "symmetry": "Ag", "area_percent_of_strongest": 3, "kinetic_energy_and_motion": "K 77%"}, {"frequency_cm-1": 166, "symmetry": "B2g", "area_percent_of_strongest": 1, "kinetic_energy_and_motion": "K 73%, Ga 21%"}, {"frequency_cm-1": 171, "symmetry": "B2g", "area_percent_of_strongest": "<1", "kinetic_energy_and_motion": "Na 48%, K 27%"}, {"frequency_cm-1": 189, "symmetry": "Ag", "area_percent_of_strongest": 4, "kinetic_energy_and_motion": "Ga 38%, Na 35%, O 25%"}, {"frequency_cm-1": 199, "symmetry": "B3g", "area_percent_of_strongest": 2, "kinetic_energy_and_motion": "Na 67%, Ga 17%, O 16%"}, {"frequency_cm-1": 206, "symmetry": "Ag", "area_percent_of_strongest": 15, "kinetic_energy_and_motion": "Ga 39%, Na 38%, O 17%"}, {"frequency_cm-1": 212, "symmetry": "B3g", "area_percent_of_strongest": 1, "kinetic_energy_and_motion": "Na 63%, Ga 17%"}, {"frequency_cm-1": 225, "symmetry": "B1g", "area_percent_of_strongest": 2, "kinetic_energy_and_motion": "Na 90%"}, {"frequency_cm-1": 240, "symmetry": "B2g", "area_percent_of_strongest": 2, "kinetic_energy_and_motion": "Ga 41%, O 29%, Na 21%"}, {"frequency_cm-1": 245, "symmetry": "Ag", "area_percent_of_strongest": 10, "kinetic_energy_and_motion": "O 53%, Na 41%"}, {"frequency_cm-1": 250, "symmetry": "B1g", "area_percent_of_strongest": 7, "kinetic_energy_and_motion": "Ga 56%, O 39%"}, {"frequency_cm-1": 255, "symmetry": "B2g", "area_percent_of_strongest": 4, "kinetic_energy_and_motion": "Na 86%"}, {"frequency_cm-1": 256, "symmetry": "B3g", "area_percent_of_strongest": "<1", "kinetic_energy_and_motion": "O 48%, Na 47%"}, {"frequency_cm-1": 266, "symmetry": "B2g", "area_percent_of_strongest": "<1", "kinetic_energy_and_motion": "Na 72%, Ga 18%"}, {"frequency_cm-1": 281, "symmetry": "B1g", "area_percent_of_strongest": "<1", "kinetic_energy_and_motion": "O 54%, Na 35%"}, {"frequency_cm-1": 287, "symmetry": "B3g", "area_percent_of_strongest": "<1", "kinetic_energy_and_motion": "O 75%, Na 20%"}, {"frequency_cm-1": 306, "symmetry": "B2g", "area_percent_of_strongest": "<1", "kinetic_energy_and_motion": "O 38%, Na 37%, Ga 24%"}, {"frequency_cm-1": 314, "symmetry": "Ag", "area_percent_of_strongest": 1, "kinetic_energy_and_motion": "Na 47%, Ga 26%, O 22%"}, {"frequency_cm-1": 319, "symmetry": "Ag", "area_percent_of_strongest": 7, "kinetic_energy_and_motion": "Na 33%, O 31%, Ga 31%"}, {"frequency_cm-1": 338, "symmetry": "B2g", "area_percent_of_strongest": "<1", "kinetic_energy_and_motion": "O 71%"}, {"frequency_cm-1": 341, "symmetry": "B3g", "area_percent_of_strongest": "<1", "kinetic_energy_and_motion": "Ga 56%, O 34%"}, {"frequency_cm-1": 372, "symmetry": "B1g", "area_percent_of_strongest": "<1", "kinetic_energy_and_motion": "O 63%, Ga 30%"}, {"frequency_cm-1": 644, "symmetry": "B2g", "area_percent_of_strongest": 8, "kinetic_energy_and_motion": "O 80%, Ga 19%; stretches Ga–O"}, {"frequency_cm-1": 644, "symmetry": "Ag", "area_percent_of_strongest": 3, "kinetic_energy_and_motion": "O 80%, Ga 20%; stretches Ga–O"}, {"frequency_cm-1": 654, "symmetry": "Ag", "area_percent_of_strongest": 100, "kinetic_energy_and_motion": "O 94%; stretches Ga–O"}, {"frequency_cm-1": 684, "symmetry": "B2g", "area_percent_of_strongest": "<1", "kinetic_energy_and_motion": "O 92%; stretches Ga–O"}], "optical_modes_by_where_symmetry_allows_them": {"Raman": "11Ag + 7B1g + 11B2g + 7B3g", "infrared": "13B1u + 9B2u + 13B3u", "neither Raman nor infrared": "10Au"}, "mean_electronic_permittivity": 2.82}, "ground_state": {"method": "r²SCAN", "program": "dft", "energy_above_hull_meV_per_atom": 0, "magnetic_order": "none"}, "notes_on_the_results": {"notes": ["In the vibration at 654 cm⁻¹, with the largest move of an atom taken as 0.1 Å, the first-order changes of length include −0.01 to +0.11 Å for Ga–O (1.82 to 1.89 Å long, and changing most at 1.83), −0.08 to +0.01 Å for Na–O (2.30 to 2.71 Å long, and changing most at 2.31) and −0.06 to +0.03 Å for K–O (2.71 to 3.24 Å long, and changing most at 3.05).", "For the three strongest lines, the sites with at least 15% of the kinetic energy are: O3 (56%) and O2 (38%) in the Ag line at 654 cm⁻¹; Ga (39%) and Na (38%) in the Ag line at 206 cm⁻¹; Na (41%), O2 (31%) and O3 (22%) in the Ag line at 245 cm⁻¹. An element's sites are numbered in the structure's order.", "A separate calculation of its harmonic spectrum, by frozen waves, found no imaginary mode at its own wavevectors."]}, "run_times": {"this_property": ["r²SCAN DFPT Γ-point phonons, permittivity and Born charges with their ground state (28 atoms, 24 k-points, further k-points of its own for the field's response): 2.5 min on 16 vCPUs (Intel Xeon).", "r²SCAN DFPT Raman tensors and χ⁽²⁾ with their ground state (28 atoms, 18 k-points, 48-point k-mesh for the density and further k-points of its own for the field's response): 3.3 min on 16 vCPUs (Intel Xeon).", "Together these used 93 vCPU-minutes."]}}